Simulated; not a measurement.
{"formula": "Ag6ZrF12", "space_group": "R-3", "property": "surface energy and work function", "of": {"face": "(1 0 -1 1)", "termination": "F, with AgF at 0.13 Å beneath it as cut"}, "method": {"name": "r²SCAN on a slab", "program": "dft", "known_error": "In our r²SCAN tests on four faces of Fe and Ni, work functions were 0.25 to 1.0 eV too low, and Fe's mean surface energy matched measurement; other magnets' are untested."}, "notes": ["The slab was started in the crystal's magnetic order, and no other was tried at the face.", "The surface stress is rough: in our test on one face of a metal, it went from 0.8 to 1.9 N/m with the mesh and the thickness.", "The cut breaks 17.9 Ag–F (2.40 to 2.49 Å) bonds per nm², for the two new faces together.", "The slab is bare and stoichiometric. A learned potential (PET-OMat) chose its cut and starting positions, from which r²SCAN relaxed it. A reconstruction may have been missed, and no other thickness was tried.", "The remaining notes are on the crystal's structure and ground state.", "Without a U, r²SCAN can turn an insulating oxide or halide with moments into a metal.", "r²SCAN can give a metal moments that are too large, or that the real one lacks, and can choose the wrong order."], "caution": "Some of these results are doubtful; see the notes after them.", "structure": {"cell": {"a": 10.207, "c": 9.678}, "sites": [["Ag", "18f", 0.037, 0.246, 0.6445], ["Zr", "3a", 0, 0, 0], ["F", "18f", 0.0168, 0.2308, 0.3969], ["F", "18f", 0.0473, 0.182, 0.8832]], "relaxed_in": "r²SCAN", "starting_structure": "a calculated one from the Alexandria database", "slab": {"atoms": 38, "thickness_A": 13.1, "surface_cell": {"a": 6.72, "b": 6.72, "gamma": 98.9}}}, "values": {"surface_energy_J_per_m2": 0.35, "work_function_eV": 6.21, "tensile_surface_stress_averaged_over_directions_N_per_m": -0.2, "outer_atoms_move_out_from_slab_middle_A": {"F": -0.14}}, "ground_state": {"method": "r²SCAN", "program": "dft", "energy_above_hull_meV_per_atom": 31, "magnetic_order": "ferromagnetic"}, "notes_on_the_results": {"notes": ["The atoms of so soft a crystal can stay where the learned potential left them, with forces under the limit, so the outer atoms' moves are unsure.", "The remaining notes are on the crystal's structure and ground state.", "The ground state's Fermi level lies about 0.3 eV below a gap of about 1.7 eV, with 2 holes between them for every 19 atoms."]}, "run_times": {"this_property": ["The learned potential PET-OMat, first guess at the structure, which DFT may not use (19 atoms): 12 s on 4 vCPUs (Intel Xeon).", "The learned potential PET-OMat, screening and relaxations of candidate slabs, 4 runs: from 77 s (at most 96 atoms, 1 face) to 4.8 min (at most 96 atoms, 12 faces) on 16 vCPUs (Intel Xeon), summing to 11 min.", "r²SCAN relaxation in a fixed cell, 3 runs (spin-polarised, cell with vacuum): from 82 s (76 atoms, 16 k-points, 7 steps) to 5.6 min (57 atoms, 30 k-points, 10 steps) on 16 vCPUs (AMD EPYC), summing to 10 min.", "r²SCAN single point, 6 runs (spin-polarised): from 80 s (19 atoms, 810 k-points) to 3.3 min (57 atoms, 63 k-points, cell with vacuum) on 16 vCPUs, summing to 13 min.", "Together these used 9.2 vCPU-hours.", "These runs were for 3 cuts of its faces together."]}}